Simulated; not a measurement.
{"formula": "RbTlSiSe2S", "space_group": "C2/m", "property": "band gap under pressure", "method": {"name": "r²SCAN+rVV10, from cells of slightly less and more volume with the shape and atoms relaxed, at 0 K", "program": "dft", "known_error": "In our tests of r²SCAN on nine mostly stiff crystals without moments, the gap's dE/d ln V was on average 1.0 eV from the measured one and its dE/dP 7 meV per GPa, though a soft crystal's error per GPa can be many times that."}, "notes": ["The slopes leave out spin–orbit coupling, which can change them.", "The remaining notes are on the crystal's structure and ground state.", "The gap in r²SCAN+rVV10 is typically 20 to 30% too narrow, by our tests."], "structure": {"cell": {"a": 13.2, "b": 6.852, "c": 9.712, "beta": 125.51}, "sites": [["Rb", "4i", 0.2177, 0, 0.8311], ["Tl", "4i", 0.3964, 0, 0.6119], ["Si", "4i", 0.1094, 0, 0.1777], ["Se", "4i", 0.1024, 0, 0.4011], ["Se", "4i", 0.3027, 0, 0.244], ["S", "4g", 0, 0.236, 0]], "relaxed_in": "r²SCAN+rVV10", "starting_structure": "a calculated one from the Open Quantum Materials Database"}, "values": {"gap_slope_with_pressure_meV_per_GPa": -100, "gap_slope_with_log_volume_eV": 1.79, "least_direct_gap_slope_with_log_volume_eV": 2.44, "hydrostatic_bulk_modulus_GPa": 17.9}, "ground_state": {"method": "r²SCAN+rVV10", "program": "dft", "energy_above_hull_meV_per_atom": 0, "band_gap_eV": 2.42, "band_gap_with_spin_orbit_eV": 2.35, "magnetic_order": "none"}, "notes_on_the_results": {"notes": ["With 2% less and more volume (steps of 0.02 in ln V), and the shape and atoms relaxed, the pressure changes by +0.38 and −0.34 GPa, which is a bulk modulus of 17.9 GPa. Each 1% of volume changes a by 0.50%, b by 0.32% and c by 0.41%, and the angles too.", "The r²SCAN+rVV10 gap changes by −35 meV when squeezed and by +37 meV when stretched, so dE/d ln V is 1.79 eV and dE/dP is −100.3 meV per GPa.", "The least direct gap changes by −49 meV when squeezed and by +48 meV when stretched, so its dE/d ln V is 2.44 eV and its dE/dP is −136.3 meV per GPa.", "The remaining notes are on the crystal's structure and ground state.", "The crystal's relaxation began in space group P-1 with 12 atoms in the primitive cell, and ended within 0.03 Å of the higher symmetry of space group C2/m."]}, "run_times": {"this_property": ["r²SCAN+rVV10 relaxation in a fixed cell, 11 runs (12 atoms, 120 k-points): from 20 s (5 steps) to 72 s (6 steps) on 16 vCPUs, summing to 7.8 min.", "r²SCAN+rVV10 single point with band energies, 3 runs (12 atoms, 36 k-points, bands at 77 k-points): 14 to 18 s each on 16 vCPUs (Intel Xeon), summing to 50 s.", "Together these used 2.3 vCPU-hours."]}}